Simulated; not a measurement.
{"formula": "MgPdPt4Sb", "space_group": "P4/mmm", "property": "electron–phonon coupling and superconductivity", "method": {"name": "Harmonic phonons and their coupling to the electrons by linear response in PBEsol, with spin–orbit coupling, and then the isotropic Eliashberg equations, with an assumed μ* of 0.13, the conventional value (arXiv:cond-mat/9604124), which we take at the phonons' root mean square energy", "program": "dft", "known_error": "In our tests on 11 heavy superconductors it gave 0.4 to 3.4 times the measured transition temperatures, and typically 0.8 times."}, "notes": ["The mesh of phonons stands for a supercell 12 Å wide. The electrons' smearing of 0.4 eV, with which the phonons were calculated, can hide a weak charge-density wave. For the sums over the Fermi surface, the phonons and their coupling were interpolated onto a much denser mesh.", "A transition temperature of zero means that none was found down to 0.1 K.", "It's in PBEsol since we don't run r²SCAN's linear response with spin–orbit coupling."], "caution": "Some of these results are doubtful; see the notes after them.", "structure": {"cell": {"a": 3.959, "c": 7.55}, "sites": [["Mg", "1a", 0, 0, 0], ["Pd", "1c", 0.5, 0.5, 0], ["Pt", "4i", 0, 0.5, 0.261], ["Sb", "1d", 0.5, 0.5, 0.5]], "relaxed_in": "r²SCAN", "starting_structure": "a calculated one from the Open Quantum Materials Database"}, "values": {"electron_phonon_coupling_lambda": 0.21, "lambda_by_the_element_that_moves": {"Mg": 0.01, "Pd": 0.02, "Pt": 0.16, "Sb": 0.03}, "three_lowest_branches_share_of_lambda_percent": 32, "most_strongly_coupled_share_of_the_zone_that_gives_half_of_lambda_percent": 44, "superconducting_temperature_K": 0.0, "superconducting_temperature_at_other_mu_star_K": {"0.10": 0, "0.16": 0}, "superconducting_temperature_anisotropic_K": 0.0, "sommerfeld_coefficient_with_phonon_enhancement_mJ_per_K2_per_mol_of_formula_units": 7.7, "states_of_both_spins_at_fermi_level_per_eV_per_atom": 0.38, "plasma_energy_eV": 4.2, "root_mean_square_fermi_speed_1e6_m_per_s": 0.54, "coupling_weighted_logarithmic_mean_phonon_energy_meV": 11, "coupling_weighted_root_mean_square_phonon_energy_meV": 14, "lambda_times_mean_square_phonon_energy_meV2": 39, "phonon_energy_below_which_half_of_lambda_lies_meV": 12, "highest_phonon_energy_meV": 35}, "ground_state": {"method": "r²SCAN", "program": "dft", "energy_above_hull_meV_per_atom": 18, "magnetic_order": "none"}, "notes_on_the_results": {"notes": ["The values aren't for the structure given, but for the one to which it relaxes again in PBEsol without spin–orbit coupling, where its volume is 1.5% smaller.", "With an eighth of the points on the mesh for the Fermi surface, λ comes out within 1%. The full mesh's density of states is within 3% of the converged one. The phonons' own mesh wasn't refined. At q = (0.5, 0, 0), q = (0.5, 0, 0.5), q = (0.5, 0.5, 0) and q = (0.5, 0.5, 0.5) in the reciprocal axes of the cell that is given, where a distortion would double the primitive cell, the phonons are merely interpolated, so an instability there could be missed."]}, "run_times": {"this_property": ["PBEsol single point, 2 runs (7 atoms): 3 s (72 k-points) and 7 s (810 k-points) on 4 vCPUs (AMD EPYC).", "PBEsol relaxation (7 atoms, 300 k-points, 6 steps): 9 s on 4 vCPUs (AMD EPYC).", "PBEsol+SOC DFPT electron–phonon coupling with its ground state, Boltzmann resistivity and Eliashberg equations (7 atoms, 486 k-points, 18-point q-mesh, 9,216-point fine k- and q-mesh): 23 min on 60 vCPUs (Intel Xeon).", "Together these used 23 vCPU-hours."]}}